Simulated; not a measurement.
{"formula": "SrCaMnF6", "space_group": "P312", "property": "magnetocrystalline anisotropy and orbital moments", "method": {"name": "r²SCAN with spin–orbit coupling, in the projected form, by second variation", "program": "dft", "known_error": "On insulators with first-row d³ or high-spin d⁵ ions in our tests, it missed the measured anisotropy by up to 0.35 meV per magnetic atom. On eight of those in the DFT code, second variation missed by up to 0.13 meV, which was half of that crystal's measured value, and gave the wrong sign for one with a tiny anisotropy. r²SCAN has no unique form for spins that can tilt. On 60 random magnets with small cells, in the DFT code but with older PAW data and coarser k-meshes, the spin–orbit part in its multicollinear form, which we trust less, differed from the projected form's by a median of 21%, and had the other sign for 6. In the projected form, second variation came within 10% of self-consistent runs for 56 of the 58 of those that had both."}, "notes": ["These values belong to the calculated collinear order, which may well not be the real one, and another order would have others.", "The anisotropy is for 0 K, and includes the dipolar energy. We haven't tested the orbital moments against measurements.", "The remaining notes are on the crystal's structure and ground state.", "In our tests on five chlorides and bromides, the gap in r²SCAN with a U was up to 1.5 eV too narrow. We have tested no fluoride, whose gap may be several eV too narrow.", "r²SCAN+U can choose the wrong magnetic order, or give one to a crystal that really has none."], "caution": "Some of these results are doubtful; see the notes after them.", "structure": {"cell": {"a": 5.825, "c": 4.772}, "sites": [["Sr", "1a", 0, 0, 0], ["Ca", "1d", "1/3", "2/3", 0.5], ["Mn", "1e", "2/3", "1/3", 0], ["F", "6l", 0.3672, 0.0116, 0.7609]], "relaxed_in": "r²SCAN+U (U = 1.7 eV on Mn)", "starting_structure": "a calculated one from the Alexandria database"}, "values": {"anisotropy_constant_MJ_per_m3": 0.018, "anisotropy_energy_meV_per_magnetic_atom": 0.016, "easy_axis": "c", "direction_is_clear_of_the_known_error": false, "spin_magnetisation_T": 0.42, "orbital_moments_μB": {"spins along c": {"Mn": 0.002}, "spins along [1 −1 0]": {"Mn": 0.002}}}, "ground_state": {"method": "r²SCAN+U", "program": "dft", "energy_above_hull_meV_per_atom": 119, "magnetic_order": "ferromagnetic", "kind_of_order_is_decided_in_this_method": false}, "notes_on_the_results": {"notes": ["Spin–orbit coupling is added to the collinear state by second variation. In r²SCAN the spin moments within atomic spheres are Mn 4.27, F 0.03 μB. This calculation leaves out the U, so its moments and gap differ from the ground state's. Without spin–orbit coupling, and on a rough k-mesh, the gap is about 3.5 eV.", "The easy axis comes out as c. Spins at right angles to it, along [1 −1 0], cost 0.0161 meV per magnetic atom more, so K = 0.0184 MJ/m³. K is less than semilocal functionals usually miss by in an insulator, so which direction is easier isn't settled.", "In meV per magnetic atom, the energy along [1 −1 0] less that along c is made of +0.0074 from spin–orbit coupling in second variation and +0.0087 from the dipolar fields between the atoms (without a sample's shape). Half the change in each element's spin–orbit energy is Sr +0.0003, Ca −0.0002, Mn +0.0032, F +0.0039. That splits what two elements cause together equally between them, and would add up to the first part if second order were exact.", "Orbital moments are means over a site's atoms, projected on orthogonalised (Löwdin) atomic orbitals, in second variation, and positive where parallel to the atom's spin.", "The anisotropy field 2|K|/M would be 0.111 T and the hardness 0.37, but no field, magnetic hardness or energy product is given as a value, since K's sign isn't settled.", "The dipolar part is summed over the spin density of the run without spin–orbit coupling. It leaves out each atom's field on itself, taking an atom to be all the points that lie nearest to it. With touching spheres as the atoms, it would be +0.0137 meV per magnetic atom, in place of +0.0087.", "In its projected form, r²SCAN sees the spin density only along the direction that is being tested, so a tilt of the spins away from that direction has no exchange field.", "The finest k-mesh has 640 points, with a smearing of 0.05 eV. The directions are compared by their free energies at that smearing. The PAW data and the cutoff, of 627 eV, are the defaults of the DFT code.", "The remaining notes are on the crystal's structure and ground state.", "The magnetic order is undecided, since the lowest states are too close to rank with confidence.", "The gap depends on the order: in r²SCAN+U and on the same k-points, another state, with opposed spins and no net moment, has a gap that is 0.24 eV wider."]}, "run_times": {"this_property": ["r²SCAN single point (9 atoms, 80 k-points, spin-polarised): 13 s on 4 vCPUs (Intel Xeon).", "NumPy and SciPy, dipolar sum over the spin density: 6 s on 4 vCPUs (Intel Xeon).", "r²SCAN single point with force-theorem magnetic anisotropy, continued from the converged state (9 atoms, 80 k-points, 640-point k-mesh for the non-self-consistent bands, spin-polarised): 91 s on 4 vCPUs (Intel Xeon).", "Together these used 7.3 vCPU-minutes."]}}